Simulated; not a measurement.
{"material": "P-6m2 WC(10-10) on I4₁md TaP(001)", "family": "joints between two conductors", "design": {"substrate": "TaP", "film": "WC", "fit": 1}, "method": "One abrupt interface between two stoichiometric slabs in vacuum, at 0 K, with the film strained to the substrate. Indices are on the axes of each space group's standard setting. Each crystal was relaxed beforehand in r²SCAN+rVV10 in VASP. The learned potential PET-MAD ranked its faces and endings, and with D3 chose the arrangement, and but for magnetic metals and some other magnets set the film's thinning and inner displacements and each slab's far face, which DFT holds as they are. On earlier builds of our DFT code (PAW, 480 eV, dipole correction), r²SCAN+rVV10 first relaxed up to 6 Å on each side of the interface, and the same atoms of each slab alone, for up to three pairs of endings. The reported pair is the one that then had the highest work of separation less the cost of its two cuts, which is the potential's less what the bare slabs gain in DFT. The (001) of TaP is cut with its metal outermost. Wherever its bare slab's outer plane isn't yet wholly of P, the method starts that slab again with its outer bilayer slid and turned over, so that each Ta lies over an atom of P in the next bilayer, and each P over one of Ta. The film is then joined to the substrate again. PET-MAD, with D3, tries 48 placings of the two relaxed slabs as rigid bodies, and r²SCAN+rVV10 relaxes the best. That cell ends 1.65 J/m² above the first, so the first is reported. In the reported joined cell, TaP's outer plane is still wholly of Ta. The other bare slab is the search's own, and may not be its lowest.", "check_against_measurements": {"summary": "The works were compared with published values for 30 pairs. The 6 pairs of solid elements, whose values rest on estimated surface energies, were 0.27 J/m² off (root mean square), but the 24 of a metal on a carbide, nitride or boride, mostly measured as liquid drops and then raised by 28% (the median by which the solid metals' calculated surface energies exceed their liquids' measured surface tensions), were 1.3 J/m² too high on average, and their differences hardly beat predicting none (1.15 against 1.26 J/m²). The work functions of 41 faces, nearly all of elements, were 0.31 eV off, and 0.11 eV too low on average. Works between other compounds, and the distance, are unchecked. About a fifth of the library was added after this comparison: most of its magnets, ordered alloys and semimetals, every crystal of over 24 atoms, and those with Pr, Nd or a noble gas.", "properties": {"work of separation": {"bar": "missed, with an error in a change of 1.18 J/m², against a bar of 0.45 and 1.44 for predicting no change", "least_change_taken_as_resolved": "1.45 J/m²"}, "contact potential": {"bar": "missed, with an error in a change of 0.41 eV, against a bar of 0.30 and 0.82 for predicting no change", "least_change_taken_as_resolved": "0.45 eV"}}}, "warnings": ["Nothing tests how far the two crystals would react in time, or whether this interface could be grown. Other faces, endings or oxygen contents can give very different values."], "caution": "Some of these results are doubtful; see the notes after them.", "substrate": {"formula": "TaP", "space_group": "I4_1md", "lattice_lengths_A": [3.318, 3.318, 11.35], "face": "(001)", "cells_in_the_ending": 1, "outer_planes_before_relaxing": "Ta, P at 0.9 Å, Ta at 2.8 Å", "on_the_relaxed_bare_face": "each element's outermost atom lies at a depth of 0.0 Å for P and 0.9 Å for Ta", "bare_work_function_eV": 4.45}, "film": {"formula": "WC", "space_group": "P-6m2", "lattice_lengths_A": [2.905, 2.905, 2.833], "face": "(10-10)", "cells_in_the_ending": 1, "outer_planes_before_relaxing": "C, W at 0.8 Å, C at 2.5 Å", "on_the_relaxed_bare_face": "each element's outermost atom lies at a depth of 0.0 Å for C and 0.6 Å for W", "note": "The lattice lengths are the unstrained crystal's, and the bare levels the strained film's.", "bare_work_function_eV": 5.34}, "fit": "5 cells of WC(10-10) on 4 of TaP(001), with [2-423] along [010], in 44.0 Å² and 90 atoms; the film is strained by +4.8% and +2.1% in the plane and −2.1% along its normal", "values": {"work_of_separation_J_per_m2": 3.9, "shortest_distance_across_A": 2.03, "contact_potential_eV": 0.88}, "standard_errors": {}, "definitions": {"work_of_separation_J_per_m2": "The energy to part the interface into two relaxed slabs, with the film still strained.", "shortest_distance_across_A": "The shortest distance between an atom of the substrate and one of the film.", "contact_potential_eV": "The film's work function less the substrate's, on the bare faces that join."}, "search": ["the learned potential PET-MAD, with D3's dispersion, relaxed 32 placings, and has a work of separation of 5.64 J/m² for this one, against its own bare slabs", "TaP ends, before relaxing and in one cell of its face, in Ta, P at 0.9 Å, Ta at 2.8 Å", "WC ends, before relaxing and in one cell of its face, in C, W at 0.8 Å, C at 2.5 Å"], "other_endings": [], "bonding": "shortest distance across 2.03 Å (C–Ta, the film's atom first); contacts within 1.17 times their covalent radii and 0.7 Å of both atoms' shortest: C–Ta 18.2 per nm² at 2.03–2.71 Å, W–Ta 4.5 per nm² at 2.64–2.93 Å", "structure": {"cell_A": [[6.635, 0.0, 0.0], [0.0, 6.635, 0.0], [0.0, 0.0, 38.4]], "symbols": "P Ta P Ta P Ta P Ta P Ta P Ta P Ta P Ta P Ta P Ta P Ta P Ta P Ta P Ta P Ta P Ta P Ta P Ta P Ta P Ta W C W C W C W C W C W C W C W C W C W C W C W C W C W C W C W C W C W C W C W C W C W C W C W C W C", "substrate_atoms": 40, "positions_from_the_learned_potential_A": [[1.66, 1.65, 6.87], [0.01, 6.62, 7.78], [0.0, 1.65, 9.72], [1.66, 6.63, 10.69], [0.0, 0.0, 12.56], [1.66, 1.66, 13.51], [1.65, 0.0, 15.39], [6.63, 1.68, 16.32], [1.66, 1.61, 18.21], [3.21, 3.39, 19.18], [1.66, 4.96, 6.87], [0.01, 3.3, 7.78], [0.0, 4.97, 9.72], [1.66, 3.31, 10.69], [0.0, 3.32, 12.56], [1.66, 4.98, 13.51], [1.66, 3.32, 15.4], [6.63, 4.96, 16.3], [1.64, 5.04, 18.19], [3.4, 6.61, 19.19], [4.98, 1.65, 6.87], [3.32, 6.62, 7.78], [3.32, 1.65, 9.72], [4.98, 6.63, 10.69], [3.32, 0.0, 12.56], [4.98, 1.66, 13.51], [4.98, 0.0, 15.4], [3.31, 1.66, 16.32], [4.93, 1.72, 18.22], [0.06, 3.28, 19.17], [4.98, 4.96, 6.87], [3.32, 3.3, 7.78], [3.32, 4.97, 9.72], [4.98, 3.31, 10.69], [3.32, 3.32, 12.56], [4.98, 4.98, 13.51], [4.96, 3.32, 15.39], [3.31, 4.98, 16.32], [5.0, 4.91, 18.2], [6.57, 0.01, 19.11], [3.51, 3.2, 31.53], [1.52, 3.87, 30.88], [2.18, 2.54, 29.18], [2.85, 4.53, 28.34], [3.51, 3.21, 26.69], [1.52, 3.87, 25.88], [2.19, 2.54, 24.23], [2.84, 4.54, 23.41], [3.53, 3.2, 21.8], [1.53, 3.75, 20.9], [0.85, 1.88, 31.53], [5.5, 2.54, 30.88], [6.17, 1.22, 29.18], [0.19, 3.21, 28.34], [0.86, 1.88, 26.69], [5.51, 2.54, 25.88], [6.17, 1.22, 24.23], [0.2, 3.21, 23.41], [0.85, 1.87, 21.75], [5.52, 2.63, 20.99], [4.84, 0.55, 31.53], [2.84, 1.21, 30.88], [3.51, 6.52, 29.18], [4.18, 1.88, 28.34], [4.84, 0.55, 26.69], [2.85, 1.21, 25.88], [3.51, 6.52, 24.22], [4.2, 1.87, 23.42], [4.85, 0.54, 21.72], [2.94, 1.24, 20.95], [2.18, 5.86, 31.53], [0.19, 6.52, 30.88], [0.86, 5.2, 29.18], [1.52, 0.55, 28.34], [2.18, 5.86, 26.69], [0.2, 6.52, 25.88], [0.85, 5.19, 24.22], [1.54, 0.55, 23.42], [2.17, 5.87, 21.74], [0.2, 6.53, 21.12], [6.16, 4.53, 31.53], [4.17, 5.2, 30.88], [4.84, 3.87, 29.18], [5.5, 5.86, 28.34], [6.17, 4.53, 26.69], [4.18, 5.2, 25.88], [4.84, 3.87, 24.23], [5.49, 5.86, 23.41], [6.18, 4.55, 21.74], [4.05, 5.18, 20.93]], "relaxed_positions_A": [[1.66, 1.65, 6.87], [0.01, 6.62, 7.78], [0.0, 1.65, 9.72], [1.66, 6.63, 10.69], [0.0, 0.0, 12.56], [1.66, 1.66, 13.51], [1.66, 0.0, 15.4], [6.63, 1.67, 16.35], [1.64, 1.62, 18.25], [3.24, 3.35, 19.23], [1.66, 4.96, 6.87], [0.01, 3.3, 7.78], [0.0, 4.97, 9.72], [1.66, 3.31, 10.69], [0.0, 3.32, 12.56], [1.66, 4.98, 13.51], [1.67, 3.31, 15.4], [6.65, 4.96, 16.34], [1.66, 5.04, 18.24], [3.39, 6.62, 19.23], [4.98, 1.65, 6.87], [3.32, 6.62, 7.78], [3.32, 1.65, 9.72], [4.98, 6.63, 10.69], [3.32, 0.0, 12.56], [4.98, 1.66, 13.51], [4.98, -0.01, 15.4], [3.33, 1.64, 16.35], [4.96, 1.68, 18.25], [0.06, 3.3, 19.2], [4.98, 4.96, 6.87], [3.32, 3.3, 7.78], [3.32, 4.97, 9.72], [4.98, 3.31, 10.69], [3.32, 3.32, 12.56], [4.98, 4.98, 13.51], [4.97, 3.31, 15.4], [3.32, 4.99, 16.35], [5.0, 4.9, 18.24], [6.59, -0.02, 19.19], [3.48, 3.23, 31.6], [1.49, 3.9, 30.94], [2.15, 2.57, 29.24], [2.82, 4.56, 28.41], [3.48, 3.23, 26.76], [1.49, 3.9, 25.95], [2.15, 2.57, 24.28], [2.8, 4.58, 23.46], [3.5, 3.23, 21.86], [1.48, 3.76, 20.95], [0.82, 1.91, 31.6], [5.47, 2.57, 30.94], [6.14, 1.24, 29.24], [0.16, 3.23, 28.41], [0.83, 1.91, 26.76], [5.48, 2.57, 25.95], [6.14, 1.24, 24.28], [0.17, 3.23, 23.45], [0.81, 1.9, 21.8], [5.48, 2.66, 21.04], [4.81, 0.58, 31.6], [2.81, 1.24, 30.94], [3.48, 6.55, 29.24], [4.15, 1.91, 28.41], [4.81, 0.58, 26.76], [2.82, 1.24, 25.95], [3.48, 6.55, 24.28], [4.17, 1.89, 23.47], [4.82, 0.56, 21.78], [2.93, 1.29, 20.96], [2.15, 5.89, 31.6], [0.16, 6.55, 30.94], [0.83, 5.23, 29.24], [1.49, 0.58, 28.41], [2.15, 5.89, 26.76], [0.17, 6.55, 25.95], [0.82, 5.22, 24.28], [1.51, 0.58, 23.47], [2.12, 5.9, 21.8], [0.17, 6.56, 21.2], [6.13, 4.56, 31.6], [4.14, 5.22, 30.94], [4.81, 3.9, 29.24], [5.47, 5.89, 28.41], [6.14, 4.56, 26.76], [4.15, 5.22, 25.95], [4.82, 3.9, 24.29], [5.46, 5.89, 23.46], [6.15, 4.58, 21.79], [3.98, 5.2, 20.95]], "largest_force_eV_per_A": 0.022}, "notes_on_the_results": {"warnings": ["TaP has few states at its Fermi level, which its faces, strain or doping can therefore move, and it's calculated without spin–orbit coupling.", "Alone, the slab of TaP has rearranged, moving an atom of Ta by 2.0 Å. Its bare levels are that slab's, and the work is measured against it.", "The new slab is one more start, and not a search of the face's reconstructions, and the second joined cell is one more placing. A lower joined cell would have a higher work, and could have another line-up and dipole. The comparison with measurements had each search's own bare slabs and joined cell, so it doesn't test a work that is found this way."]}, "run_times": ["structure search with the learned potential PET-MAD and D3 (90 atoms): 187 s on 16 vCPUs (AMD EPYC).", "r²SCAN+rVV10 relaxation of a slab in our DFT code, 3 runs (40 to 90 atoms): 65 to 441 s each on 16 vCPUs (Intel Xeon).", "r²SCAN+rVV10 single point of a slab in our DFT code (90 atoms): 182 s on 60 vCPUs (AMD EPYC).", "r²SCAN+rVV10 single point of a slab in our DFT code, 2 runs (40 to 50 atoms): 68 to 144 s each on 16 vCPUs (Intel Xeon).", "r²SCAN+rVV10 single point of a slab in our DFT code, 2 runs (90 atoms): 130 to 161 s each on 32 vCPUs (AMD EPYC).", "r²SCAN+rVV10 single point of a slab in our DFT code, 3 runs (40 to 50 atoms): 66 to 88 s each on 16 vCPUs (AMD EPYC).", "r²SCAN+rVV10 relaxation of a slab in our DFT code (40 atoms): 101 s on 8 vCPUs (AMD EPYC).", "search of a film's placings with the learned potential PET-MAD and D3 (90 atoms): 45 s on 16 vCPUs (AMD EPYC).", "r²SCAN+rVV10 relaxation of a slab in our DFT code (90 atoms): 566 s on 16 vCPUs (Intel Xeon)."]}